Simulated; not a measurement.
{"formula": "C12H12N2O2", "space_group": "C2/c", "property": "band gap", "method": {"name": "HSE06, without phonons or spin–orbit coupling, but for the values that name the coupling", "program": "dft", "known_error": ""}, "notes": ["Coordinates of k are in the reciprocal axes of the conventional cell."], "structure": {"cell": {"a": 10.766, "b": 8.996, "c": 10.351, "beta": 105.93}, "sites": [["C", "8f", 0.033, 0.159, 0.3222], ["C", "8f", 0.0731, 0.2844, 0.5298], ["C", "8f", 0.1143, 0.0454, 0.3844], ["C", "8f", 0.1572, 0.1742, 0.5916], ["C", "8f", 0.1786, 0.0492, 0.5209], ["C", "8f", 0.2303, 0.4288, 0.9131], ["H", "8f", 0.0538, 0.3851, 0.5788], ["H", "8f", 0.1306, 0.0454, 0.8222], ["H", "8f", 0.1534, 0.4738, 0.8305], ["H", "8f", 0.2112, 0.1885, 0.6958], ["H", "8f", 0.1879, 0.3763, 0.986], ["H", "8f", 0.219, 0.1572, 0.1276], ["O", "8f", 0.0765, 0.3749, 0.1568], ["N", "8f", 0.0084, 0.2756, 0.3972]], "relaxed_in": "r²SCAN+rVV10", "starting_structure": "a measured one from the Crystallography Open Database"}, "values": {"band_gap_eV": 3.62, "gap_type": "indirect", "valence_top_at": "zone-boundary point k = (0.5, 0.5, 0)", "conduction_bottom_at": "zone-boundary point k = (1, 0, 0)", "least_direct_gap_eV": 3.68, "least_direct_gap_at": "zone-boundary point k = (0.5, 0.5, 0)", "band_gap_with_spin_orbit_eV": 3.62}, "ground_state": {"method": "r²SCAN+rVV10", "program": "dft", "energy_above_hull_meV_per_atom": 303, "band_gap_eV": 2.84, "magnetic_order": "none"}, "notes_on_the_results": {"notes": ["Spin–orbit coupling doesn't change the gap in r²SCAN on this structure, and so is taken not to change HSE06's.", "The remaining notes are on the crystal's structure and ground state.", "Its volume ends 6% smaller than in the measured structure from which it began. The calculation leaves out thermal and zero-point expansion."]}, "run_times": {"this_property": ["HSE06 single point with band energies (56 atoms, 30 k-points, bands at 4 k-points): 34 s on 32 vCPUs (Intel Xeon).", "r²SCAN single point, 2 runs (56 atoms): 8 s (24 k-points) and 16 s (96 k-points) on 16 vCPUs (Intel Xeon).", "r²SCAN single point with band energies, 2 runs (56 atoms, 24 k-points): 7 s (bands at 13 k-points) and 15 s (bands at 43 k-points) on 16 vCPUs (Intel Xeon).", "r²SCAN+SOC single point with band energies (56 atoms, 24 k-points, with a search for the band edges over many further k-points): 14 s on 16 vCPUs (Intel Xeon).", "Together these used 34 vCPU-minutes.", "Of these, the runs added for a study of the band edges with spin–orbit coupling (methods run: r²SCAN, r²SCAN+SOC) used 16 vCPU-minutes.", "A calculation may also rest on runs that weren't added for it."]}}